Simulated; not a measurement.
{"formula": "Mg2NiRh5B2", "space_group": "P4/mbm", "property": "surface energy and work function", "of": {"face": "(1 1 0)", "terminations": ["2 Ni, with MgRh2 at 0.95 Å beneath it as cut", "MgRh2, with B at 0.66 Å beneath it as cut"]}, "method": {"name": "r²SCAN on a slab", "program": "dft", "known_error": "In our r²SCAN tests on four faces of Fe and Ni, work functions were 0.25 to 1.0 eV too low, and Fe's mean surface energy matched measurement; other magnets' are untested."}, "notes": ["The slab was started in the crystal's magnetic order, and no other was tried at the face.", "The surface stress is rough: in our test on one face of a metal, it went from 0.8 to 1.9 N/m with the mesh and the thickness.", "The moments are sizes, for each element's outermost atoms, however deep those lie. Each is within a sphere whose radius is about 0.4 of its atom's shortest bond, so a change in that bond at the face changes the value by that alone.", "The cut breaks 21.1 Mg–Rh (2.78 Å), 21.1 Ni–Rh (2.54 Å), 10.5 Rh–Rh (2.96 Å) and 5.3 Mg–B (2.58 Å) bonds per nm², for the two new faces together.", "The slab's two sides differ, so its energy and stress are their means, and any pair of numbers is in the order of the terminations.", "The slab is bare and stoichiometric. A learned potential (PET-OMat) chose its cut and starting positions, from which r²SCAN relaxed it, with its middle held. A reconstruction may have been missed, and no other thickness was tried.", "The remaining notes are on the crystal's structure and ground state.", "r²SCAN can give a metal moments that are too large, or that the real one lacks, and can choose the wrong order."], "structure": {"cell": {"a": 9.284, "c": 2.889}, "sites": [["Mg", "4g", 0.1763, 0.6763, 0], ["Ni", "2a", 0, 0, 0], ["Rh", "2c", 0, 0.5, 0.5], ["Rh", "8j", 0.0708, 0.2142, 0.5], ["B", "4g", 0.3728, 0.8728, 0]], "relaxed_in": "r²SCAN", "starting_structure": "a calculated one from the Materials Cloud three-dimensional crystals database, as copied in the data set Massive Atomic Diversity", "slab": {"atoms": 40, "thickness_A": 13.1, "surface_cell": {"a": 2.89, "b": 13.13, "gamma": 90.0}}}, "values": {"mean_surface_energy_J_per_m2": 2.05, "work_function_eV": [4.3, 4.52], "mean_tensile_surface_stress_averaged_over_directions_N_per_m": 2.0, "outer_atoms_move_out_from_slab_middle_A": [{"Ni": -0.03}, {"Mg": -0.12, "Rh": -0.18}], "moment_within_spheres_of_topmost_atoms_μB": [{"Ni": 1.23}, {"Ni": 1.03}], "their_moment_within_spheres_in_the_crystal_μB": [{"Ni": 1.01}, {"Ni": 1.01}]}, "ground_state": {"method": "r²SCAN", "program": "dft", "energy_above_hull_meV_per_atom": 0, "magnetic_order": "ferromagnetic"}, "notes_on_the_results": {"notes": ["Another cut of this face gives 2.04 J/m²."]}, "run_times": {"this_property": ["The learned potential PET-OMat, first guess at the structure, which DFT may not use (20 atoms): 9 s on 4 vCPUs (Intel Xeon).", "The learned potential PET-OMat, screening and relaxations of candidate slabs, 4 runs: from 41 s (at most 96 atoms, 1 face) to 2.5 min (at most 96 atoms, 7 faces) on 16 vCPUs (AMD EPYC), summing to 5.5 min.", "r²SCAN relaxation in a fixed cell, 5 runs (spin-polarised, cell with vacuum, 5 steps): from 1.9 min (40 atoms, 39 k-points) to 8.6 min (60 atoms, 26 k-points) on 16 vCPUs (AMD EPYC), summing to 23 min.", "r²SCAN single point, 8 runs (spin-polarised): from 52 s (20 atoms, 950 k-points) to 7.5 min (60 atoms, 57 k-points, cell with vacuum) on 16 vCPUs (AMD EPYC), summing to 30 min.", "Together these used 16 vCPU-hours.", "These runs were for 5 cuts of its faces together."]}}